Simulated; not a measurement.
{"formula": "Hf4Co3Al16", "space_group": "P4/mmm", "property": "orbital make-up of the electronic states", "method": {"name": "r²SCAN, with Löwdin's projections of the states", "program": "our DFT code", "known_error": "In our tests on 61 crystals, our DFT code and VASP agreed within 0.05 eV on a centre and 1 point on a share nine times in ten, but another choice of orbitals often changes a share by 10 to 60% of itself, and typically moves a centre by 0.1 eV, or by 0.3 for an early metal's d and 0.7 for a metal's p."}, "notes": ["Our DFT code projects the states on free atoms' orbitals, made orthogonal by Löwdin's method, and our own script averages over energy, so counts and shares are approximate.", "A shell's centre is the mean energy of the middle 80% of its filled states, over all its element's atoms, and its marks are the means around their 10% and 90% points. Its count includes its share of the bonds, so a formally empty shell has one too.", "Energies are from the Fermi level, and states are counted down to −12 eV, or −17 for Hf 5d and Al 3p. A shell may have gaps between its marks, so its centre is a mean and needn't be a level. Weight in a distant band can pull a mark far out, and the centre too.", "Densities of states are of both spins, and are converged to about 5%, except beside narrow peaks and in dips. Those at the Fermi level are averaged over about 0.1 eV, so beside a steep edge they take in its tail.", "The rest of the states lies in shells that aren't named, such as most elements' outer s, or in no orbital, as between the atoms. Most metals' empty p shells aren't projected on, so their neighbours' counts and shares take in part of that weight.", "These states are calculated without spin–orbit coupling, which would split Hf 5d.", "The remaining notes are on the crystal's structure and ground state.", "r²SCAN puts the magnetic metals Cr, Fe and Co too low in energy beside many of their compounds, so one that has been made can seem unstable, most of all where that element is among its competing phases."], "structure": {"cell": {"a": 5.827, "c": 10.742}, "sites": [["Hf", "4i", 0, 0.5, 0.1914], ["Co", "1a", 0, 0, 0], ["Co", "2e", 0, 0.5, 0.5], ["Al", "2g", 0, 0, 0.2136], ["Al", "2h", 0.5, 0.5, 0.195], ["Al", "4j", 0.2758, 0.2758, 0], ["Al", "8r", 0.2534, 0.2534, 0.3802]], "relaxed_in": "r²SCAN", "starting_structure": "a calculated one from the Alexandria database"}, "values": {"filled_shells": {"Hf 5d": {"electrons_per_atom": 3.4, "centre_eV": -3.01, "lower_mark_eV": -6.3, "upper_mark_eV": -0.8}, "Co 3d": {"electrons_per_atom": 8.2, "centre_eV": -2.22, "lower_mark_eV": -3.7, "upper_mark_eV": -1.1}, "Al 3p": {"electrons_per_atom": 2.2, "centre_eV": -4.14, "lower_mark_eV": -8.2, "upper_mark_eV": -1.3}}, "states_at_the_fermi_level_per_eV_per_atom": 0.32, "mean_states_per_eV_per_atom_in_ranges_from_the_fermi_level": {"−1.5 to 0 eV": 0.38, "−0.3 to 0 eV": 0.25, "0 to 0.3 eV": 0.36, "0 to 1.5 eV": 0.5}, "shares_at_the_fermi_level_percent": {"Hf 5d": 35, "Al 3p": 28, "Co 3d": 23, "the rest": 14}, "states_at_the_fermi_level_per_eV_per_atom_of_its_element": {"Hf 5d": 0.65, "Co 3d": 0.57, "Al 3p": 0.13}}, "ground_state": {"method": "r²SCAN", "program": "our DFT code", "energy_above_hull_meV_per_atom": 64, "magnetic_order": "none"}, "notes_on_the_results": {"notes": ["Within 1.5 eV of the Fermi level the density of states, per eV and atom and averaged over about 0.1 eV, is highest (0.69) at −1.40 eV. Within 1.5 eV of the Fermi level it is lowest (0.23) at −0.25 eV."]}, "run_times": {"this_property": ["Our DFT code, r²SCAN single point with density of states (23 atoms, 144 k-points, 726-point k-mesh for the density of states): 53 s on 16 vCPUs (Intel Xeon)."]}}